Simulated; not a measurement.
{"formula": "Ta14WIr", "space_group": "Cmmm", "property": "relaxed structure and formation energy", "method": {"name": "r²SCAN", "program": "dft", "known_error": "On alloys and other crystals with few anions or none in our tests, it missed measured formation enthalpies by 0.05 eV per atom and volumes by 1.5% on average. Its competing phases and elements may have used any of our builds. Put on one zero, their energies agreed within 0.13 meV per atom in nine of ten, but about one magnetic run in fifty ended in another state."}, "notes": ["A learned potential took the relaxation's first steps, and DFT finished it. No distortion of lower symmetry was looked for, except any that an order of spins or orbitals brings, so the crystal may be unstable against one.", "The values with spin–orbit coupling rest on a further run, with no atom moved. All the others leave it out.", "The hull is built from a list of measured and predicted phases of these elements, in the same method. Most of those were relaxed by a learned potential and then loosely by DFT, which in a few left the potential's cell as it was.", "In our tests the cohesive energies of 22 transition metals missed by 0.4 eV per atom on average, and a compound carries its elements' errors in proportion.", "The states at the Fermi level are averaged over about 0.1 eV.", "A label such as Ta1 counts that element's sites, in the structure's order.", "The formation energy is relative to bcc Ta, bcc W and fcc Ir.", "Our list of phases has no other structure of this formula, so none was compared."], "values": {"formation_energy_eV_per_atom": -0.133, "energy_above_hull_meV_per_atom": 23, "cohesive_energy_eV_per_atom": 8.04, "band_gap_eV": 0.0, "states_at_fermi_level_per_eV_per_atom": 0.88, "unenhanced_sommerfeld_coefficient_mJ_per_K2_per_mol_of_atoms": 2.07, "density_g_per_cm3": 17.21, "volume_Å3_per_atom": 17.54, "magnetic_order": "none", "formation_energy_with_spin_orbit_eV_per_atom": -0.137, "band_gap_with_spin_orbit_eV": 0.0, "states_at_fermi_level_with_spin_orbit_per_eV_per_atom": 0.91, "dimensions_of_bonding": 3, "is_polar": false, "nearest_neighbours_Å": {"Ta–W": 2.77, "Ta–Ir": 2.78, "Ta–Ta": 2.83}, "neighbours": {"Ta1, Ta2 and Ta3": "14 Ta (8 at 2.83 to 2.90 and 6 at 3.26 to 3.33 Å)", "Ta4": "2 Ir at 2.84 Å, 2 W at 2.84 Å and 10 Ta (4 at 2.84, 4 at 3.23 and 2 at 3.26 Å)", "Ta5": "12 Ta (8 at 2.83 to 2.85 and 4 at 3.26 to 3.28 Å), 1 W at 3.29 Å and 1 Ir at 3.29 Å", "Ta6": "1 W at 2.77 Å, 1 Ir at 2.78 Å and 12 Ta at 2.83 to 3.33 Å", "W": "12 Ta (4 at 2.77, 4 at 2.84 and 4 at 3.29 Å) and 2 Ir at 3.26 Å", "Ir": "12 Ta (4 at 2.78, 4 at 2.84 and 4 at 3.29 Å) and 2 W at 3.26 Å"}, "lowest_mixture_of_other_formulas": [{"formula": "Ta", "space_group": "P-42_1m", "share_of_atoms": 0.5, "formation_energy_eV_per_atom": -0.01, "lies_below_the_elements_reference": true, "structure_is_from": "the Materials Project"}, {"formula": "Ta3Ir", "space_group": "Pm-3n", "share_of_atoms": 0.25, "formation_energy_eV_per_atom": -0.542, "structure_is_by_analogy": true}, {"formula": "Ta3W", "space_group": "Immm", "share_of_atoms": 0.25, "formation_energy_eV_per_atom": -0.064, "structure_is_from": "Alexandria"}], "energy_above_that_mixture_meV_per_atom": 23}, "structure": {"cell": {"a": 6.515, "b": 9.294, "c": 9.27}, "sites": [["Ta", "2a", 0, 0, 0], ["Ta", "2b", 0.5, 0, 0], ["Ta", "4e", 0.25, 0.25, 0], ["Ta", "4f", 0.25, 0.25, 0.5], ["Ta", "8n", 0, 0.2505, 0.249], ["Ta", "8o", 0.2518, 0, 0.2577], ["W", "2c", 0.5, 0, 0.5], ["Ir", "2d", 0, 0, 0.5]], "relaxed_in": "r²SCAN", "before_relaxation": {"source": "a calculated one from the Alexandria database", "space_group": "Cmmm", "cell": {"a": 6.569, "b": 9.338, "c": 9.284}, "sites": [["Ta", "2a", 0, 0, 0], ["Ta", "2b", 0.5, 0, 0], ["Ta", "4e", 0.25, 0.25, 0], ["Ta", "4f", 0.25, 0.25, 0.5], ["Ta", "8n", 0, 0.2505, 0.2495], ["Ta", "8o", 0.2518, 0, 0.2574], ["W", "2c", 0.5, 0, 0.5], ["Ir", "2d", 0, 0, 0.5]]}}, "notes_on_the_results": {"notes": ["The relaxed crystal is itself among the listed phases, one from Alexandria.", "No lower state came from starting with parallel or opposed spins."]}, "run_times": {"relaxation_and_ground_state": ["The learned potential PET-MAD, first guess at the structure, which DFT may not use (16 atoms): 12 s on 4 vCPUs (AMD EPYC).", "r²SCAN single point, 2 runs (16 atoms): 27 s (144 k-points, light settings) and 43 s (32 k-points, spin-polarised) on 4 vCPUs (Intel Xeon).", "r²SCAN single point, 22 runs (16 atoms): from 6 s (144 k-points, spin-polarised, light settings) to 47 s (800 k-points) on 16 vCPUs, summing to 6.2 min.", "r²SCAN relaxation, 2 runs (16 atoms): 23 s (144 k-points, 5 steps) and 57 s (800 k-points, 4 steps) on 16 vCPUs (Intel Xeon).", "r²SCAN single point with band energies (16 atoms, 144 k-points, bands at 140 k-points): 25 s on 16 vCPUs (Intel Xeon).", "r²SCAN single point with density of states (16 atoms, 108 k-points, 864-point k-mesh for the density of states): 25 s on 16 vCPUs (Intel Xeon).", "r²SCAN+SOC single point with density of states (16 atoms, 108 k-points, 864-point k-mesh for the density of states): 77 s on 16 vCPUs (Intel Xeon).", "Together these used 2.7 vCPU-hours."]}}